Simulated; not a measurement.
{"formula": "VPd6Au3", "space_group": "P2_1/m", "property": "magnetic ground state among collinear orders", "method": {"name": "r²SCAN", "program": "dft", "known_error": "On metals of V to Ni other than oxides and halides in our tests, it told rightly whether a magnet has a net moment or is an antiferromagnet in 82 of 96, made strong magnets' net moments 14% too large on average, and gave moments to 13 of 22 that have no magnetic order. Its competing phases and elements may have used any of our builds. Put on one zero, their energies agreed within 0.13 meV per atom in nine of ten, but about one magnetic run in fifty ended in another state."}, "notes": ["The moments are spins alone, and a site's is that within a sphere whose radius is about 0.4 of its atom's shortest bond.", "A label such as Pd5 counts that element's sites, in the structure's order.", "The values with spin–orbit coupling rest on a further run, with no atom moved and the spins started along c. All the others leave it out.", "The polarisation is averaged over about 0.1 eV.", "Moments that are too large can reverse the polarisation's sign, as they do in iron.", "In our tests r²SCAN made most magnetic metals' net moments too large, a few by over half. A weak moment can be several times too large, and even a large one may not be real."], "caution": "Some of these results are doubtful; see the notes after them.", "values": {"magnetic_order": "ferromagnetic", "kind_of_order_is_decided_in_this_method": false, "net_moment_μB_per_formula_unit": 1.64, "magnetisation_T": 0.12, "site_moments_μB": {"V": 1.46, "Pd5": -0.04}, "spin_polarisation_at_fermi_level_percent": 40, "with_spin_orbit": {"sizes_of_spin_moments_μB": {"V": 1.45}, "net_spin_moment_μB_per_formula_unit": 1.63}, "without_it_on_the_same_k_points": {"sizes_of_spin_moments_μB": {"V": 1.45}, "net_spin_moment_μB_per_formula_unit": 1.62}, "list_of_orders_from_another_structure_or_filling": [{"order": "spins opposed in half of the V–V pairs at 3.24 Å, half at 7.03 Å and half at 8.08 Å (1.1 μB on V)", "energy_meV_per_magnetic_atom": -3.6}, {"order": "parallel spins (1.1 μB on V)", "energy_meV_per_magnetic_atom": 0}, {"order": "spins opposed in none of the V–V pairs at 3.24 Å, none at 7.03 Å and all at 8.08 Å (1.1 μB on V)", "energy_meV_per_magnetic_atom": 1.2}, {"order": "spins opposed in all of the V–V pairs at 3.24 Å, none at 7.03 Å and none at 8.08 Å (1.1 μB on V)", "energy_meV_per_magnetic_atom": 1.4}]}, "structure": {"cell": {"a": 8.752, "b": 4.004, "c": 8.875, "beta": 91.25}, "sites": [["V", "2e", 0.0549, 0.25, 0.3901], ["Pd", "2e", 0.134, 0.25, 0.6841], ["Pd", "2e", 0.3378, 0.25, 0.3045], ["Pd", "2e", 0.5533, 0.25, 0.8992], ["Pd", "2e", 0.772, 0.25, 0.5036], ["Pd", "2e", 0.8532, 0.25, 0.7965], ["Pd", "2e", 0.9517, 0.25, 0.1078], ["Au", "2e", 0.2469, 0.25, 0.999], ["Au", "2e", 0.4502, 0.25, 0.5992], ["Au", "2e", 0.6511, 0.25, 0.2041]], "relaxed_in": "r²SCAN", "starting_structure": "a calculated one from the Alexandria database"}, "ground_state": {"method": "r²SCAN", "program": "dft", "energy_above_hull_meV_per_atom": 13}, "notes_on_the_results": {"notes": ["By their coarse meshes of k-points, the list's energies can be several meV off.", "The runs in the list of orders had another structure, spin state or filling of the orbitals than the ground state, so their energies don't measure the coupling of its spins.", "The magnetic order is undecided, since an order that lay near or below parallel spins in rougher runs has no final run on this structure. The values are for the lowest that has one.", "This is the lowest state found from ten collinear starts. The list's distances and energies, per V, are from rougher runs with fewer k-points, on the structure to which parallel spins first relaxed. With the two compared states relaxed and with the full k-points, the best other state lies 13.3 meV per V higher. The list leaves out further states, from +2.5 up.", "Parallel spins gain 22 meV per V in another structure, to which an opposed order led.", "Another order, which lay 1.2 meV per V above parallel spins in the rougher runs, has no final run on this state's structure. So their lead may be smaller."]}}